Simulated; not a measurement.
{"formula": "Sc2HfCu4Si4", "space_group": "Immm", "property": "electric field gradients and quadrupole couplings", "method": {"name": "r²SCAN", "program": "dft", "known_error": "In our tests on 74 crystals, 83 quadrupole couplings of various elements lay typically 10% from the measured ones, and within 25% four times in five, though small ones can be far off."}, "notes": ["The gradients are for atoms at rest. Vzz is the tensor's principal value of largest size. A coupling is the size of eQVzz/h, for the isotope's tabulated quadrupole moment Q (Stone, IAEA, INDC(NDS)-0833, 2021). A site's number counts its element's sites in the structure's order.", "Spin–orbit coupling is left out, which can move the gradients at and beside Hf. In our tests it moved some heavy elements' by next to nothing, and Bi's in Bi₂Se₃ by over half."], "caution": "Some of these results are doubtful; see the notes after them.", "structure": {"cell": {"a": 3.94, "b": 6.346, "c": 12.939}, "sites": [["Sc", "4i", 0, 0, 0.3741], ["Hf", "2b", 0, 0.5, 0.5], ["Cu", "8l", 0, 0.1934, 0.1715], ["Si", "4g", 0, 0.3096, 0], ["Si", "4j", 0.5, 0, 0.216]], "relaxed_in": "r²SCAN", "starting_structure": "a calculated one from the Open Quantum Materials Database"}, "values": {"sites": {"Sc": {"Vzz_1e21_V_per_m2": 1.3, "asymmetry": 0.07, "isotope": "45Sc", "quadrupole_coupling_size_MHz": 6.92, "highest_NQR_line_MHz": 1.48}, "Hf": {"Vzz_1e21_V_per_m2": 9.22, "asymmetry": 0.07, "isotope": "177Hf", "quadrupole_coupling_size_MHz": 752, "highest_NQR_line_MHz": 161}, "Cu": {"Vzz_1e21_V_per_m2": -2.18, "asymmetry": 0.05, "Vzz_axis": "at 58° to its shortest bond (to Si)", "isotope": "63Cu", "quadrupole_coupling_size_MHz": 11.6, "highest_NQR_line_MHz": 5.81}, "Si1": {"Vzz_1e21_V_per_m2": 1.99, "asymmetry": 0.27}, "Si2": {"Vzz_1e21_V_per_m2": 2.67, "asymmetry": 0.4}}}, "ground_state": {"method": "r²SCAN", "program": "dft", "energy_above_hull_meV_per_atom": 0, "magnetic_order": "none"}, "notes_on_the_results": {"notes": ["Among the atoms of Cu, Vzz lies along 2 different directions.", "By Löwdin's projections, Cu's d orbitals hold 9.68 electrons, and dxy + dx²−y² − (dxz + dyz)/2 − dz² is +0.01, with z along the axis of Vzz. These counts move charge from anions to cations, so they compare only between sites with like neighbours, and to about 0.03 electron. A positive imbalance makes Vzz more positive, but uneven p orbitals, which aren't counted, often outweigh it.", "At Sc, Hf, Si1 and Si2, a coarser mesh of k-points may change the gradient by up to a quarter, or by 0.04 × 10²¹ V/m² where it is small."]}, "run_times": {"this_property": ["r²SCAN single point with electric field gradients (11 atoms, 1,280 k-points): 17 s on 16 vCPUs (AMD EPYC).", "r²SCAN single point with electric field gradients (11 atoms, 512 k-points): 20 s on 4 vCPUs (AMD EPYC).", "r²SCAN single point (11 atoms, 512 k-points): 29 s on 4 vCPUs (AMD EPYC).", "Together these used 7.8 vCPU-minutes."]}}